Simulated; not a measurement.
{"subject": "Diffusion of one W adatom on Mo(110) with Cr in a quarter of its top layer", "series": ["Adatoms on Mo(110) with Cr in a quarter of its top layer, in which the adatom changes", "W adatoms on Mo(110), with a solute in a quarter of its top layer, in which the solute changes"], "substrate": "The cell has Cr₄Mo₆₀ and one adatom, in 10.84 × 10.84 Å at 109°, and is 22.1 Å high. It was cut from the bcc crystal (a = 3.130 Å in PBEsol), with close-packed rows along x, and its lowest 32 atoms are held. The added element's arrangement is a chosen model, p(2×2), and wasn't compared with others, such as mixed, clustered or misfitted ones. The clean slab was relaxed in each semilocal method, also from one random shake, which found nothing lower by over 0.02 eV. No other reconstruction was tried, whatever the real face does.", "method": {"PBEsol": "Plane-wave PAW in the DFT code, with a cutoff of 420 eV (the middle of a smooth one), 3 × 3 k-points centred on Γ, Gaussian smearing of 0.15 eV extrapolated to zero, and a dipole correction. Spin is collinear, with a free moment. Each site and saddle is converged to 0.03 eV/Å on DFT's own forces, and each saddle's DFT curvature along its path is negative or nearly zero, unless a doubt says otherwise. Forces had an SCF tolerance of 1e-6 eV an atom, which is looser than the default. Each energy had the default, and the program's search for lower electronic states. In a magnetic slab that search keeps the order of the slab's moments.", "r²SCAN+rVV10": "Converged in the same way at its own lattice constant (+0.4%), with a cutoff of 510 eV. Its points began at PBEsol's, and it had no search of its own for other sites or paths.", "RPBE": "Converged in the same way at its own lattice constant (+1.4%), with a cutoff of 420 eV. Its points began at PBEsol's, and it had no search of its own for other sites or paths.", "search": "The learned potential PET-OMat-S v1.0.0 and then PET-OMAD-S v1.0.0, corrected to this case's 43 PBEsol points, proposed the structures. From 13 unlike places it found 2 sites and traced 5 paths between sites, and 3 exchanges with one surface atom, of which DFT followed the lowest if it came within about 0.6 eV of the hops. Every energy here is DFT's, but which sites a saddle joins, and the stability of each point in other directions, rest on that corrected potential.", "left_out": "The energies have no zero-point or thermal part, and no spin–orbit coupling. The cell is neutral, and the surface has no defects but those named."}, "known_errors": ["No measurement on a strained, capped, alloyed or partly covered metal was compared. Against 87 measured barriers on flat faces, mostly of metals, r²SCAN+rVV10's median error is 26% (0.08 eV), more often too high than too low, which misses our mark of 20%. Between cases that share an adatom or a substrate and differ by over 0.1 eV, it has the right order in 169 of 186 pairs, with a mean error of 47% of the mean difference. The measurements have errors too, and those of different laboratories sometimes differ severalfold. On the 67 that all three have, the median errors are 25% in r²SCAN+rVV10, 26% in PBEsol and 19% in RPBE.", "Against 26 measured adsorption energies of metal atoms, nearly all on metals, r²SCAN+rVV10's median error is 26% (0.53 eV; always guessing the measured median gives 15%), and it binds too strongly in 21. That misses our mark of 10%.", "A harder search from other starts, begun on another potential, was made for 24 random cases of this sort. It changed none of 31 barriers by over 0.03 eV, and 2 more had a value in only one of the searches. Rearranged structures are only met by chance, and it met one over 0.1 eV below the usual search's lowest in 1 of those cases. In one its lowest site was 1.6 eV (20%) higher.", "In 15 random cases on flat metals, two more layers with a finer k-mesh and more vacuum changed barriers by a mean of 0.01 eV (2% of their mean size) and at most 0.03 eV, and adsorption energies by a mean of 0.04 eV (1% or less of their mean size) and at most 0.14 eV. In 1 case the larger cell gave no barrier. In one more the two cells' lowest sites were unlike structures, 2.8 eV apart.", "In 11 random cases on flat metals, a wider cell changed barriers by a mean of 0.01 eV (3% of their mean size) and at most 0.07 eV, and adsorption energies by a mean of 0.04 eV (1% of their mean size) and at most 0.11 eV. In one more the two cells' lowest sites were unlike structures, 1.1 eV apart."], "meanings": "An adsorption energy is from the clean slab and the free atom, and is negative where the atom binds. A barrier for hopping is the highest saddle on the lowest route that was found from the adatom's lowest site to a copy of it, less that site's energy. A structure counts as rearranged, and not as a site, if an atom of the slab has left its place, or if the adatom lies over 2 Å below where it would touch the slab from above (by covalent radii). In an exchange the adatom takes a surface atom's place, and that atom becomes the adatom. Its barrier also counts from the lowest site.", "energies_eV": {"barrier for hopping, in the easiest direction": {"PBEsol": 1.309, "r²SCAN+rVV10": 0.984, "RPBE": 1.106}, "barrier for exchange with a surface atom": {"PBEsol": 1.632, "r²SCAN+rVV10": 2.1, "RPBE": 1.872}, "adsorption energy": {"PBEsol": -7.724, "r²SCAN+rVV10": -6.553, "RPBE": -6.336}}, "agreement_between_methods": ["The barrier for hopping spans 0.325 eV among these 3 methods, or 29% of their mean size.", "The adsorption energy spans 1.388 eV among these 3 methods, or 20% of their mean size.", "Of the easiest hop and exchange, the easiest hop is lower in PBEsol, r²SCAN+rVV10 and RPBE.", "They agree on the sign of each energy that more than one of them gives."], "rates_per_second": {"about": "At 25, 100, 250 and 400 °C, for crossing one copy of that saddle from the site that its barrier counts from, by transition-state theory with no tunnelling or recrossing. Every method takes PBEsol's prefactors, which treat the adatom alone, on a held slab, as a quantum harmonic oscillator. The prefactors haven't been checked against measurements, and an error of 0.1 eV in a barrier changes a rate 49-fold at 25 °C and 5.6-fold at 400 °C.", "hopping, in the easiest direction": {"prefactor": "1.7e12, 1.7e12, 1.7e12, 1.7e12 (from vibrations of 1.8, 3.1 and 5.3 THz at the site, and 3.2 and 5.5 THz across the saddle)", "PBEsol": "1.3e-10, 3.6e-6, 4.2e-1, 2.7e2", "r²SCAN+rVV10": "4.0e-5, 8.7e-2, 5.6e2, 7.3e4", "RPBE": "3.4e-7, 2.0e-3, 3.8e1, 8.9e3", "fastest_over_slowest": "3.1e5, 2.5e4, 1.4e3, 2.7e2"}, "exchange with a surface atom": {"prefactor": "1.7e12, 1.7e12, 1.7e12, 1.7e12 (assumed to be that for hopping in the easiest direction, so these rates may be tenfold off or more)", "PBEsol": "4.4e-16, 1.5e-10, 3.2e-4, 1.0e0", "r²SCAN+rVV10": "5.4e-24, 7.4e-17, 1.0e-8, 3.2e-4", "RPBE": "3.9e-20, 8.9e-14, 1.6e-6, 1.6e-2", "fastest_over_slowest": "8.1e7, 2.1e6, 3.2e4, 3.2e3"}}, "routes_in_PBEsol": {"barrier for hopping, in the easiest direction": "Routes of this height span the whole plane. On the corrected potential one of them has 2 moves, of 1.8 and 3.7 Å, and advances by (5.4, 0.0) Å.", "barrier for exchange with a surface atom": "On the corrected potential the Mo atom that is pushed out ends 4.4 Å from where the adatom was."}, "sites_and_saddles_in_PBEsol": {"lowest site": {"place": "0.2 Å from a long bridge (the lattice's own site)", "nearest_neighbours_A": "1 Cr at 2.24, 1 Mo at 2.46, 2 Mo at 2.69", "height_over_the_clean_slab's_outermost_atom_A": 1.64, "most_displaced_atom_of_the_slab": "Mo, by 0.10 Å", "adatom's_Bader_charge_e": -0.21, "adatom's_Hirshfeld_moment_muB_along_the_top_layer's": 0.0, "change_in_the_work_function_eV": -0.32, "atoms_around_the_adatom_A": "W 0.00 0.00 0.00; Cr -0.78 -1.11 -1.78; Mo 1.07 1.51 -1.63; Mo -1.64 1.45 -1.56; Mo 1.92 -1.06 -1.56; Mo 0.15 0.21 -3.78; Mo -3.48 -1.06 -1.63; Mo 0.16 -3.63 -1.63"}, "saddle of the hop": {"energy_over_the_lowest_site_eV": 1.309, "place": "a short bridge", "nearest_neighbours_A": "2 Mo at 2.33", "height_over_the_clean_slab's_outermost_atom_A": 1.81, "most_displaced_atom_of_the_slab": "Cr, by 0.15 Å", "adatom's_Bader_charge_e": -0.15, "adatom's_Hirshfeld_moment_muB_along_the_top_layer's": -0.02, "change_in_the_work_function_eV": -0.31, "adatom's_rough_share_of_the_motion_along_the_path": 0.91, "atoms_around_the_adatom_A": "W 0.00 0.00 0.00; Mo 0.48 -1.40 -1.80; Mo -0.45 1.39 -1.82; Mo 2.21 1.17 -1.71; Cr -2.18 -1.20 -1.86; Mo -3.14 1.28 -1.76; Cr 3.22 -1.34 -1.93; Mo -1.34 -0.05 -3.91; Mo 1.38 0.01 -3.91"}, "saddle of the exchange": {"energy_over_the_lowest_site_eV": 1.632, "nearest_neighbours_A": "1 Cr at 2.15, 1 Mo at 2.35, 1 Mo at 2.51", "height_over_the_clean_slab's_outermost_atom_A": 0.58, "most_displaced_atom_of_the_slab": "Mo, by 1.05 Å, with its neighbours 1 Cr at 2.21, 1 W at 2.35, 1 Mo at 2.56 Å", "adatom's_Bader_charge_e": -0.23, "adatom's_Hirshfeld_moment_muB_along_the_top_layer's": 0.0, "change_in_the_work_function_eV": 0.06, "adatom's_rough_share_of_the_motion_along_the_path": 0.49, "atoms_around_the_adatom_A": "W 0.00 0.00 0.00; Cr -0.07 2.02 -0.73; Mo 1.23 -2.00 -0.15; Mo -2.07 -1.31 -0.54; Mo -1.04 0.13 -2.66; Mo 1.61 0.14 -2.53; Mo 2.62 1.42 -0.52; Mo -2.75 1.35 -0.55; Mo -0.13 -2.44 -2.62; Mo 3.60 -1.08 -0.54; Mo -1.06 -3.78 -0.55; Mo 0.81 2.74 -2.77"}, "end of the exchange": {"nearest_neighbours_A": "2 Mo at 2.69, 2 Mo at 2.70, 1 Mo at 2.71, 2 Cr at 2.71, 1 Mo at 3.09, 1 Mo at 3.10, 1 Mo at 3.11, 1 Mo at 3.12", "height_over_the_clean_slab's_outermost_atom_A": 0.07, "most_displaced_atom_of_the_slab": "Mo, by 2.75 Å, with its neighbours 1 Cr at 2.20, 1 Mo at 2.46, 1 W at 2.70, 1 Mo at 2.75 Å", "place": "in the place of the atom that it pushed out", "adatom's_Bader_charge_e": -0.09, "adatom's_Hirshfeld_moment_muB_along_the_top_layer's": 0.0, "change_in_the_work_function_eV": -0.31, "atoms_around_the_adatom_A": "W 0.00 0.00 0.00; Mo -0.91 -1.29 -2.17; Mo 0.91 1.29 -2.18; Mo 1.61 -1.48 1.58; Mo -2.70 0.01 -0.06; Mo 2.71 0.01 -0.04; Cr 0.89 -2.56 -0.19; Cr -0.91 2.55 -0.21; Mo -1.80 1.29 -2.15; Mo 1.75 2.56 -0.06; Mo -1.81 -2.53 -0.05; Mo 1.80 -1.27 -2.20"}, "other site 1": {"energy_over_the_lowest_site_eV": 0.38, "place": "0.2 Å from a threefold site", "nearest_neighbours_A": "1 Cr at 2.24, 2 Mo at 2.47", "height_over_the_clean_slab's_outermost_atom_A": 1.68, "most_displaced_atom_of_the_slab": "Cr, by 0.13 Å", "adatom's_Bader_charge_e": -0.15, "adatom's_Hirshfeld_moment_muB_along_the_top_layer's": 0.0, "change_in_the_work_function_eV": -0.27, "atoms_around_the_adatom_A": "W 0.00 0.00 0.00; Cr 1.10 -0.78 -1.78; Mo 0.10 1.83 -1.65; Mo -1.70 -0.71 -1.65; Mo -2.61 1.85 -1.64; Mo 2.81 1.82 -1.66; Mo -0.77 -3.26 -1.66; Mo -0.79 0.56 -3.81; Mo 3.74 -0.73 -1.65; Mo 1.93 -3.28 -1.65"}}, "clean_surface": {"work_function_eV": {"PBEsol": 4.64, "r²SCAN+rVV10": 4.68, "RPBE": 4.37}, "top_layer's_d_band_centre_from_the_Fermi_level_eV": {"PBEsol": {"Cr": -0.12, "Mo": -0.21}}, "largest_Hirshfeld_moment_of_an_atom_muB": {"PBEsol": 0.27, "r²SCAN+rVV10": 2.95, "RPBE": 2.01}}, "free_atom": {"moment_muB": {"PBEsol": 6.0, "r²SCAN+rVV10": 6.0, "RPBE": 6.0}, "note": "Each is that method's lowest state, while the real atom has 4 unpaired electrons (by ASE's table)."}, "run_times": ["r²SCAN+rVV10 relaxation of a bulk metal in the DFT code (1 atoms): 9 s on 8 vCPUs (AMD EPYC).", "r²SCAN+rVV10 relaxation of a clean slab (64 atoms): 435 s on 16 vCPUs (AMD EPYC).", "PBEsol relaxation of a bulk metal in the DFT code (1 atoms): 7 s on 8 vCPUs (AMD EPYC).", "PBEsol relaxation of a clean slab, 2 runs (64 atoms): 181 to 581 s each on 16 vCPUs (AMD EPYC, Intel Xeon).", "search for sites and paths on the learned potential PET-OMat-S v1.0.0 (65 atoms): 232 s on 8 vCPUs (Intel Xeon).", "PBEsol single points that steer the search in the DFT code, 10 runs (65 atoms): 446 to 1,455 s each on 16 vCPUs (AMD EPYC, AMD EPYC 9755, Intel Xeon, Intel Xeon Platinum 8488C).", "search for sites and paths on the learned potential PET-OMAD-S v1.0.0, corrected to the DFT points so far, 4 runs (65 atoms): 211 to 464 s each on 8 vCPUs (AMD EPYC, Intel Xeon).", "PBEsol points that settle a minimum, and its search for lower states, in the DFT code, 3 runs (65 atoms): 654 to 1,997 s each on 16 vCPUs (AMD EPYC, Intel Xeon).", "PBEsol points that settle a saddle, and its search for lower states, in the DFT code, 4 runs (65 atoms): 670 to 1,787 s each on 16 vCPUs (AMD EPYC, Intel Xeon).", "PBEsol single point of a clean slab, with the search for lower states, in the DFT code (64 atoms): 603 s on 16 vCPUs (AMD EPYC).", "PBEsol states of a free atom in the DFT code (1 atoms): 13 s on 8 vCPUs (AMD EPYC).", "PBEsol single points for the adatom's vibrations in the DFT code, 2 runs (65 atoms): 183 to 1,262 s each on 16 vCPUs (AMD EPYC 9755, Intel Xeon).", "r²SCAN+rVV10 single point of a clean slab, with the search for lower states, in the DFT code (64 atoms): 565 s on 16 vCPUs (AMD EPYC).", "r²SCAN+rVV10 states of a free atom in the DFT code (1 atoms): 32 s on 8 vCPUs (AMD EPYC).", "r²SCAN+rVV10 points that settle a minimum, and its search for lower states, in the DFT code (65 atoms): 1,223 s on 16 vCPUs (Intel Xeon).", "r²SCAN+rVV10 points that settle a saddle, and its search for lower states, in the DFT code, 2 runs (65 atoms): 1,174 to 2,560 s each on 16 vCPUs (AMD EPYC, Intel Xeon).", "RPBE relaxation of a bulk metal in the DFT code (1 atoms): 7 s on 8 vCPUs (AMD EPYC).", "RPBE relaxation of a clean slab, 2 runs (64 atoms): 87 to 231 s each on 16 vCPUs (AMD EPYC, Intel Xeon).", "RPBE single point of a clean slab, with the search for lower states, in the DFT code (64 atoms): 408 s on 16 vCPUs (Intel Xeon).", "RPBE states of a free atom in the DFT code (1 atoms): 13 s on 8 vCPUs (AMD EPYC).", "RPBE points that settle a minimum, and its search for lower states, in the DFT code (65 atoms): 1,010 s on 16 vCPUs (Intel Xeon).", "RPBE points that settle a saddle, and its search for lower states, in the DFT code, 2 runs (65 atoms): 437 to 940 s each on 16 vCPUs (AMD EPYC, Intel Xeon)."]}